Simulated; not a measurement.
{"step": "SiF* → F* + Si*", "face": "C54-TiSi₂(131)", "about": "Part of a network of reactions for the thermal atomic layer deposition of TiSi2 on itself. The slab was cut from the crystal at rev-vdW-DF2's lattice (a = 4.805, b = 8.267, c = 8.541 Å), and is 7.5 Å thick, with its lowest 50% of atoms held and Si and Ti outermost. In rev-vdW-DF2 its surface energy is 10% above that of the lowest face that was tried, (111), at chemical potentials midway between those of the film's equilibria with its two neighbouring solids. In rev-vdW-DF2's tests of this slab with Cl, CO and an adatom, a finer k-mesh than the energies' moved an energy of adsorption by up to 0.01 eV (0.8%), a wider cell (where the site was the same) by 0.008 eV (0.5%), and more held layers by 0.01 eV (0.7%), where the percentages are of those energies' mean size. By rev-vdW-DF2's static energies this ending would take up more Si even at the film's Si-poor limit, so a lone fragment here binds to a face that would probably be partly covered. The film is taken to be this form of the crystal, though it may grow in another, or be amorphous.", "method": "Plane-wave PAW DFT in our DFT code. rev-vdW-DF2 made the structures and vibrations, from starts that learned potentials proposed, and r²SCAN+rVV10, optB88-vdW and RPBE are single points on those structures. optB88-vdW is close kin to rev-vdW-DF2, so their agreement shows little, and RPBE has no dispersion, so it binds large fragments too weakly. A star marks what is adsorbed. Each fragment is alone in its cell on a clean face, where a film that grows is crowded and rough. Energies are electronic, with no zero-point energy unless they say so. The slab is Ti24Si48, with its lowest 36 atoms held, in a cell of 1.11 nm² by 22.5 Å, with a dipole correction. Its k-mesh is 2×2 shifted for structures and 3×3 shifted for energies, which are extrapolated from a Gaussian smearing of 0.2 eV. Each energy had a search for lower electronic states. rev-vdW-DF2's also tested for a magnet, and the other methods have spin only where it found one. Wavenumbers are with the slab held still, so by the reduced mass the stretch of a bond to one of its atoms is too low, by up to about half where that atom is much the lighter. Reactants and products are each at their lowest found, and apart, from runs that aren't among those timed here. Atoms count as bonded within 1.22 times the sum of their covalent radii plus 0.1 Å, and hollows of different stacking aren't told apart.", "search": "The learned potential PET-MAD began 18 scans and 40 guesses with the bonds half made, and refined the lowest, which it also tried at 24 other places. Another learned potential climbed from 32 copies of the lowest tops. DFT tried 2 of the lowest paths, and a lower one may exist. Moves between sites and conformers are taken to be faster than the step. One calculator jumped between all these structures, which is the likely cause of any warning on its trajectory's energy.", "known_errors": ["Against 15 barriers of small molecules on Ru, Rh, Ir and NiAl, derived from measurements (three are those of functionals that match molecular beams, one of them RPBE), the mean absolute error was 0.41 eV (46% of the mean size) in rev-vdW-DF2, 0.50 (55%) in r²SCAN+rVV10, 0.35 (39%) in optB88-vdW and 0.16 (18%) in RPBE. On average rev-vdW-DF2 put the 7 from the gas 0.56 eV (77%) too low, the 5 splittings on the surface 0.29 eV (31%) too low and the 3 recombinations 0.28 eV (22%) too high. In rev-vdW-DF2, 29 differences between them of over 0.2 eV (0.87 on average) were 58% off, and 86% had the right sign. So rev-vdW-DF2 missed our pass mark (0.2 eV and 25%, with differences under 50% off and 85% right in sign). RPBE met it. Trends between faces are barely tested. No measured case had a halogen, a precursor or a large ligand, or was on Mo or a silicide.", "A random 162 steps were searched again on PET-MAD alone, about three times as hard and from another seed. In rev-vdW-DF2 its top was over 0.1 eV lower (about 14% of a typical barrier) in 24, and that much higher in 11. Only 10 of the lower ones were converged saddles that lead to the products, and those were at most 0.5 eV lower.", "As a test of the program alone, VASP made r²SCAN+rVV10 single points on the same structures for 1099 steps of smaller fragments without spin. Its barriers differed from our DFT code's by a mean 0.004 eV (0.6% of their mean size), and by at most 0.03."], "outcome": "The top is a saddle that was converged on DFT's forces, with a negative curvature along its mode. DFT relaxations from its two sides gave the structures before and after it. Those could stop at 0.05 eV/Å, so either may be a shelf and no true minimum. The saddle's mode hardly changes the reacting F–Si distance, so it's mainly another motion, such as a turn, a slide or an approach to the slab.", "top_above_the_reactants_eV": {"rev-vdW-DF2": 0.11, "r²SCAN+rVV10": 0.16, "optB88-vdW": 0.11, "RPBE": 0.12, "range": "0.05 eV, 40% of their mean size (0.05 eV without RPBE)"}, "reaction_energy_eV": {"rev-vdW-DF2": -0.88, "r²SCAN+rVV10": -0.81, "optB88-vdW": -0.91, "RPBE": -0.87, "range": "0.10 eV, 12% of their mean size (0.10 eV without RPBE)", "signs": "agree"}, "rates": {"about": "By transition-state theory, at kT/h over the highest in free energy of the top and the two sides, with no tunnelling, diffusion or count of equivalent paths. Where two fragments meet, a constant is per site, and is to be multiplied by both coverages. The adsorbate's atoms vibrate harmonically on a rigid slab, with imaginary modes and those under 50 cm⁻¹ raised to that, which understates the entropy of what is loosely bound.", "°C": [200, 300, 400], "forward": {"rev-vdW-DF2_zero_point_change_to_the_top_eV": -0.01, "rev-vdW-DF2_prefactor_over_the_top_at_300_°C_per_s": "2.3e+12", "log10_rate_constant_per_s": {"rev-vdW-DF2": [11.3, 11.5, 11.6], "r²SCAN+rVV10": [10.7, 11.0, 11.2], "optB88-vdW": [11.3, 11.5, 11.7], "RPBE": [11.1, 11.4, 11.5], "range": [0.6, 0.5, 0.5], "range_without_RPBE": [0.6, 0.5, 0.5]}}, "backward": {"rev-vdW-DF2_zero_point_change_to_the_top_eV": 0.01, "rev-vdW-DF2_prefactor_over_the_top_at_300_°C_per_s": "1.9e+12", "log10_rate_constant_per_s": {"rev-vdW-DF2": [1.7, 3.5, 4.8], "r²SCAN+rVV10": [1.9, 3.7, 5.0], "optB88-vdW": [1.4, 3.3, 4.6], "RPBE": [1.7, 3.5, 4.8], "range": [0.5, 0.4, 0.4], "range_without_RPBE": [0.5, 0.4, 0.4]}}}, "in_rev-vdW-DF2": {"apart": {"SiF*": "Si to 3 Si and 2 Ti", "F*": "F to 1 Ti", "Si*": "Si to 3 Si and 2 Ti"}, "along_the_path": {"before": {"eV_against_the_top_on_the_structures_mesh": -0.11, "parting_F1–Si2_Å": 1.63, "bonded": "Si to 3 Si and 2 Ti"}, "top": {"eV_against_the_top_on_the_structures_mesh": 0.0, "parting_F1–Si2_Å": 1.67, "bonded": "Si to 3 Si and 2 Ti"}, "after": {"eV_against_the_top_on_the_structures_mesh": -0.65, "parting_F1–Si2_Å": 3.21, "bonded": "F to 1 Ti; Si to 3 Si and 2 Ti"}}, "at_the_top": {"bonds_to_the_slab_Å": {"Si2–Si(s)": [2.37, 2.43, 2.58], "Si2–Ti(s)": [2.65, 2.92]}, "own_bonds_Å": {"F1–Si2": 1.67}, "bader_charge_e": -0.33, "bader_charges_e": {"F1": -0.88, "Si2": 0.55}, "work_function_eV": {"clean": 4.38, "with_it": 4.72}, "d_band_centre_of_the_bonded_atoms_when_clean_eV": 0.95, "largest_move_of_a_slab_atom_Å": 0.21, "wavenumbers_cm-1": "71i 128 192 228 275 711", "structure_Å": "F1 0.00 0.00 2.39; Si2 -1.04 -0.29 1.11; Si(s) 0.08 -1.33 -0.70; Si(s) -2.93 -0.06 -0.62; Si(s) -1.14 1.85 -0.03; Ti(s) 1.45 0.70 -0.05; Ti(s) -2.15 -2.42 -0.01"}}, "run_times": ["a search for a fragment's poses with the learned potential PET-MAD (74 atoms): 178 s on 16 vCPUs (Intel Xeon).", "a search for a step's saddles with the learned potential PET-MAD (74 atoms): 1,057 s on 16 vCPUs (AMD EPYC).", "rev-vdW-DF2 search for a saddle and its ends in our DFT code, with the learned potential PET-MAD choosing the steps (74 atoms): 647 s on 16 vCPUs (Intel Xeon).", "rev-vdW-DF2 relaxation of a slab in our DFT code (72 atoms): 31 s on 16 vCPUs (AMD EPYC).", "rev-vdW-DF2 single point on a slab in our DFT code, with a search for lower electronic states, 3 runs (72 to 74 atoms): 17 to 713 s each on 16 vCPUs (AMD EPYC, Intel Xeon).", "r²SCAN+rVV10 single point on a slab in our DFT code, with a search for lower electronic states, 2 runs (72 to 74 atoms): 97 to 275 s each on 16 vCPUs (AMD EPYC, Intel Xeon).", "optB88-vdW single point on a slab in our DFT code, with a search for lower electronic states, 2 runs (72 to 74 atoms): 41 to 48 s each on 16 vCPUs (AMD EPYC, Intel Xeon).", "RPBE single point on a slab in our DFT code, with a search for lower electronic states, 2 runs (72 to 74 atoms): 23 to 38 s each on 16 vCPUs (AMD EPYC, Intel Xeon).", "searches for saddles and their ends with a learned potential, and not DFT (74 atoms): 19 s on one shared H100.", "rev-vdW-DF2 force constants of an adsorbate by finite differences in our DFT code (74 atoms): 201 s on 16 vCPUs (Intel Xeon)."]}